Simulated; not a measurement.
{"formula": "CH5N5O", "space_group": "Fdd2", "property": "electric field gradients and quadrupole couplings", "method": {"name": "r²SCAN+rVV10", "program": "dft", "known_error": "In our tests on 74 crystals, 83 quadrupole couplings of various elements lay typically 10% from the measured ones, and within 25% four times in five, though small ones can be far off."}, "notes": ["The gradients are for atoms at rest. Vzz is the tensor's principal value of largest size. A coupling is the size of eQVzz/h, for the isotope's tabulated quadrupole moment Q (Stone, IAEA, INDC(NDS)-0833, 2021). A site's number counts its element's sites in the structure's order.", "Our tests had no ²H, and no ¹⁴N in a molecule. Where water or a CH₃, NH₃ or NH₄ group turns, a measured coupling is an average, and can be far smaller.", "The remaining notes are on the crystal's structure and ground state.", "In a crystal of molecules, the gap in r²SCAN+rVV10 was typically 35 to 45% narrower than by G₀W₀ in our tests."], "caution": "Some of these results are doubtful; see the notes after them.", "structure": {"cell": {"a": 16.213, "b": 27.163, "c": 3.765}, "sites": [["C", "16b", 0.0151, 0.1425, 0], ["H", "16b", 0.0692, 0.2741, 0.5726], ["H", "16b", 0.0847, 0.2235, 0.8171], ["H", "16b", 0.0947, 0.0206, 0.5686], ["H", "16b", 0.1034, 0.4832, 0.714], ["H", "16b", 0.0962, 0.3801, 0.7783], ["O", "16b", 0.0199, 0.188, 0.0617], ["N", "16b", 0.0305, 0.4341, 0.5035], ["N", "16b", 0.037, 0.0679, 0.8221], ["N", "16b", 0.0455, 0.3882, 0.6179], ["N", "16b", 0.0674, 0.1138, 0.81], ["N", "16b", 0.1144, 0.2503, 0.6643]], "relaxed_in": "r²SCAN+rVV10", "starting_structure": "a calculated one from the Materials Cloud three-dimensional crystals database, as copied in the data set Massive Atomic Diversity"}, "values": {"sites": {"C": {"Vzz_1e21_V_per_m2": -1.57, "asymmetry": 0.98}, "H1": {"Vzz_1e21_V_per_m2": 2.62, "asymmetry": 0.02, "isotope": "2H", "quadrupole_coupling_size_MHz": 0.181, "highest_NQR_line_MHz": 0.137}, "H2": {"Vzz_1e21_V_per_m2": 2.28, "asymmetry": 0.03, "isotope": "2H", "quadrupole_coupling_size_MHz": 0.158, "highest_NQR_line_MHz": 0.12}, "H3": {"Vzz_1e21_V_per_m2": 2.5, "asymmetry": 0.01, "isotope": "2H", "quadrupole_coupling_size_MHz": 0.173, "highest_NQR_line_MHz": 0.13}, "H4": {"Vzz_1e21_V_per_m2": 2.87, "asymmetry": 0.01, "isotope": "2H", "quadrupole_coupling_size_MHz": 0.199, "highest_NQR_line_MHz": 0.149}, "H5": {"Vzz_1e21_V_per_m2": 2.25, "asymmetry": 0.23, "isotope": "2H", "quadrupole_coupling_size_MHz": 0.156, "highest_NQR_line_MHz": 0.126}, "O": {"Vzz_1e21_V_per_m2": 13.1, "asymmetry": 0.6, "isotope": "17O", "quadrupole_coupling_size_MHz": 8.12, "highest_NQR_line_MHz": 2.29}, "N1": {"Vzz_1e21_V_per_m2": -7.6, "asymmetry": 0.96, "Vzz_axis": "at 47° to its shortest bond (to N)", "isotope": "14N", "quadrupole_coupling_size_MHz": 3.75, "highest_NQR_line_MHz": 3.72}, "N2": {"Vzz_1e21_V_per_m2": -8.44, "asymmetry": 0.54, "Vzz_axis": "at 55° to its shortest bond (to N)", "isotope": "14N", "quadrupole_coupling_size_MHz": 4.17, "highest_NQR_line_MHz": 3.7}, "N3": {"Vzz_1e21_V_per_m2": -6.06, "asymmetry": 0.92, "Vzz_axis": "at 90° to the line to its nearest atom, an H", "isotope": "14N", "quadrupole_coupling_size_MHz": 2.99, "highest_NQR_line_MHz": 2.93}, "N4": {"Vzz_1e21_V_per_m2": 6.95, "asymmetry": 0.77, "Vzz_axis": "at 25° to its shortest bond (to N)", "isotope": "14N", "quadrupole_coupling_size_MHz": 3.44, "highest_NQR_line_MHz": 3.24}, "N5": {"Vzz_1e21_V_per_m2": 0.53, "asymmetry": 0.93, "Vzz_axis": "at 14° to the line to its nearest atom, an H", "isotope": "14N", "quadrupole_coupling_size_MHz": 0.26, "highest_NQR_line_MHz": 0.256}}}, "ground_state": {"method": "r²SCAN+rVV10", "program": "dft", "energy_above_hull_meV_per_atom": 155, "magnetic_order": "none"}, "notes_on_the_results": {"notes": ["By Löwdin's projections, N1's p orbital along the axis of Vzz holds 1.45 electrons, and the two across it 1.09 each on average; N2's p orbital along the axis of Vzz holds 1.46 electrons, and the two across it 1.08 each on average; N4's p orbital along the axis of Vzz holds 1.02 electrons, and the two across it 1.42 each on average. These counts move charge from anions to cations, so they compare only between sites with like neighbours, and to about 0.03 electron. In our tests such counts followed large changes of a gradient, but not always those of about 10%.", "Where the asymmetry is near 1, Vzz's sign and axis say little."]}, "run_times": {"this_property": ["r²SCAN+rVV10 single point with electric field gradients (48 atoms, 135 k-points): 14 s on 16 vCPUs (AMD EPYC).", "r²SCAN+rVV10 single point (48 atoms, 135 k-points): 25 s on 16 vCPUs (AMD EPYC).", "Together these used 10 vCPU-minutes."]}}